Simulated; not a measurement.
{"formula": "CrZrSe4", "space_group": "P2/m", "property": "one free layer's structure and bands, and the energy to peel it off the crystal", "method": {"name": "r²SCAN+rVV10", "program": "dft", "known_error": "Layers with moments or a Hubbard U are all but untested against measurement, and in our tests of r²SCAN+rVV10 on others its exfoliation energies lay within the wide scatter of measurements for three crystals and 35% under the one measurement for a fourth, and of gapless layers only graphene has been compared, whose work function it put 0.3 eV too low."}, "notes": ["The layer's values leave out spin–orbit coupling.", "The free layer keeps the order of spins that it has within the crystal, and no other was tried.", "r²SCAN can give a metal moments that the real one lacks, so the layer's may be false, and so may the bands that it has with them.", "The shortest contact between the crystal's layers is Se–Se.", "The layer was relaxed with about 14 Å of vacuum between its images, keeping its symmetry, and wasn't tested for distortions or unstable vibrations. Its cell is converged to about 0.3% by its stress, with any steps made between relaxations in fixed cells.", "The space group and the ground state are the bulk crystal's, as are the sizes of the errors in the later notes, though their warnings about the method hold for the layer too.", "The remaining notes are on the crystal's structure and ground state.", "Without a U, r²SCAN+rVV10 can turn an insulating sulfide or selenide with moments into a metal, as r²SCAN did GaV₄S₈ in our tests, though most such metals had no gap in HSE06 either.", "r²SCAN+rVV10 can give a metal moments that are too large, or that the real one lacks, and can choose the wrong order."], "values": {"exfoliation_energy_meV_per_Å2": 22.3, "exfoliation_energy_meV_per_atom": 85, "layer_band_gap_eV": 0.0, "layer_states_at_fermi_level_per_eV_per_atom": 0.4, "layer_work_function_eV": 6.13, "layer_magnetic_order": "ferromagnetic", "layer_net_moment_μB_per_formula_unit": 2.37, "layer_thickness_between_outermost_nuclei_Å": 3.23, "layer_strain_when_freed_percent": {"least": -1.8, "greatest": -1.1}, "layer_spacing_in_the_crystal_Å": 5.96, "shortest_contact_between_layers_Å": 3.5}, "structure": {"free_layer": {"layer_group_in_its_standard_setting": "p2/m11", "cell": {"a": 3.64, "b": 6.113, "gamma": 90.0}, "columns": ["element", "x", "y", "height_Å", "moment_within_its_sphere_μB"], "atoms": [["Cr", 0.0, 0.0, 0.0, 2.71], ["Zr", 0.5, 0.5, 0.0, 0.02], ["Se", 0.0, 0.3208, -1.615, -0.09], ["Se", 0.5, 0.8539, -1.529, -0.13], ["Se", 0.5, 0.1461, 1.529, -0.13], ["Se", 0.0, 0.6792, 1.615, -0.09]], "relaxed_in": "r²SCAN+rVV10"}, "bulk_crystal": {"cell": {"a": 6.226, "b": 3.681, "c": 5.964, "beta": 89.8}, "sites": [["Cr", "1a", 0, 0, 0], ["Zr", "1e", 0.5, 0.5, 0], ["Se", "2m", 0.3225, 0, 0.7352], ["Se", "2n", 0.1458, 0.5, 0.2483]], "relaxed_in": "r²SCAN+rVV10", "starting_structure": "a calculated one from the Alexandria database"}}, "ground_state": {"method": "r²SCAN+rVV10", "program": "dft", "energy_above_hull_meV_per_atom": 88, "magnetic_order": "ferromagnetic"}, "run_times": {"this_property": ["r²SCAN+rVV10 single point, 12 runs (6 atoms, spin-polarised): from 15 s (135 k-points, cell with vacuum) to 59 s (1,485 k-points) on 16 vCPUs (AMD EPYC), summing to 8.1 min.", "r²SCAN+rVV10 relaxation in a fixed cell, 4 runs (6 atoms, 135 k-points, spin-polarised, cell with vacuum): from 19 s to 22 s (both of those: 4 steps) on 16 vCPUs (AMD EPYC), summing to 82 s.", "r²SCAN+rVV10 single point with band energies (6 atoms, 135 k-points, bands at 182 k-points, spin-polarised, cell with vacuum): 19 s on 16 vCPUs (AMD EPYC).", "Together these used 2.6 vCPU-hours."]}}